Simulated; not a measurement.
{"material": "amorphous SiO₂/largely crystalline HfO₂ with an oxide layer of 75% Nb and 25% Sn", "family": "dipole layers between amorphous silica and largely crystalline hafnia", "design": {"dopant": "Nb", "codopant": "Sn", "share": 25}, "added_cations_1e14_per_cm2": {"Nb": 5.44, "Sn": 1.81}, "method": "Learned potentials made this structure. NEP89 quenched the two films, and PET-MAD relaxed them, and then, with every mass set to 25 u, melted the middle of the stack at 5000 K, held it at 3200 K for 4.5 ps, cooled it to 1400 K in 9 ps and then to 100 K, and relaxed it. r²SCAN at 500 eV (PAW, Γ point, dipole correction) then relaxed it for up to 12 steps, towards 0.12 eV/Å. Atoms tagged 0 stayed where the potentials put them, and those tagged 2 moved as one body. The undoped stacks' and crystalline oxides' values were calculated beforehand in the DFT code, with the same PAW files. A threshold shift is the vacuum step of a blank, which is the same stack with a layer of HfO₂, less this stack's.", "check_against_measurements": "This method missed its check: for six elements, differences between mean shifts were 0.32 V off, where 0.25 was allowed and predicting no change gives 0.44. That supports a large change's direction, and not its size. The other quantities are unchecked. No measured shift was compared for Nb. No measured shift was compared for Sn.", "limits": "There is no silicon channel, gate metal or fixed charge, and the layer was put at the interface by hand. The potentials have no explicit long-range electrostatics. PET-MAD's energies favour large dipoles more than r²SCAN's do, so it probably exaggerates differences between layers. The slab's free faces can set its gap. The melt's height is fixed by an assumed volume for each oxide, which the added thickness mostly repeats.", "note": "This is one small glass. Its step scatters from glass to glass by 0.6 to 1.2 V, depending on the layer, so only the mean of many is a prediction. A state's shares are as the DFT code divides it among the atoms, and another division would give other shares.", "zero_of_the_shifts": "The blank only adds HfO₂ to HfO₂, which should shift nothing, yet its vacuum step lies 0.26 ± 0.05 V from that of the stack with no layer, for an unknown cause. So the zero of these shifts is unsure by about that much, and those from the blank were mostly more negative than the measured ones. This layer's mean shift is negative from the blank and positive from the stack with no layer, so the calculation doesn't show which way it moves a threshold.", "threshold_shift_of_all_cells_V": {"mean": -0.261, "standard_error": 0.077, "cells": 123, "mean_from_the_stack_with_no_layer": 0.012}, "r2SCAN": {"vacuum_step_hafnia_less_silica_eV": 0.321, "slab_gap_eV": 1.24, "highest_filled_state_shares": {"O": 0.95, "Si": 0.0, "Hf": 0.05, "Nb": 0.0, "Sn": 0.0}, "lowest_empty_state_shares": {"O": 0.51, "Si": 0.05, "Hf": 0.0, "Nb": 0.01, "Sn": 0.43}, "threshold_shift_V": -1.287, "largest_force_left_eV_per_angstrom": 1.256, "dopants": {"Nb": {"effective_coordination_number": 4.98, "oxygen_bond_angstrom": 1.951, "share_of_its_oxygens_on_Si": 0.23, "share_of_its_oxygens_on_Hf": 0.58}, "Sn": {"effective_coordination_number": 4.09, "oxygen_bond_angstrom": 1.963, "share_of_its_oxygens_on_Si": 0.71, "share_of_its_oxygens_on_Hf": 0.29}}, "Si_O_Si_bridges": 42, "oxygens_on_one_Si": 12, "O_O_bonds": 0}, "HSE06_on_that_structure": {"vacuum_step_hafnia_less_silica_eV": 0.332, "slab_gap_eV": 2.295}, "structure_from_the_learned_potentials": {"cell_angstrom": [10.5, 10.5, 30.0], "elements": "O Si Si Si O O O Si O O O O O O O Si O O Si Si O O Si O O Si O O Si O Si O Si O Si O O O Si O O O O O Si Si O O O Si O O O O Si O O Si O O O O O Si O Si O Si Si Si O O O O Hf O O O Hf Hf O Hf O Hf Hf O O Hf O O O O Hf O O O O Hf Hf O O O Hf O O Hf O O O O Hf O Hf Hf O O Hf Hf Hf O O O O O O O O O Hf O O Hf Hf Hf Hf O O O O Hf O O O O O O O O Nb O O O O O O Nb O Nb O O O Sn O O O O Nb Sn Nb O Nb", "tags": "000101011001010100111011011100010111100000010000100101010111101011000101121212111112222212121112122222221121222112121211212212111121221211222111111111111111111111111111111", "positions_angstrom": [[7.743, 0.365, 5.746], [9.655, 6.299, 8.364], [7.18, 1.645, 6.621], [8.162, 8.145, 10.605], [1.966, 5.513, 5.948], [2.447, 3.384, 9.837], [10.245, 7.582, 7.579], [2.598, 9.696, 10.448], [3.022, 0.771, 10.496], [6.762, 8.245, 5.551], [7.498, 1.3, 8.199], [0.948, 2.079, 11.42], [8.402, 5.485, 7.714], [6.038, 9.095, 13.544], [0.429, 5.288, 8.286], [0.334, 1.643, 12.87], [3.124, 0.401, 6.972], [3.268, 7.054, 7.71], [10.426, 9.56, 12.185], [1.422, 5.529, 12.201], [7.189, 7.529, 11.749], [9.973, 4.476, 5.994], [3.65, 7.001, 11.117], [4.204, 6.508, 12.54], [5.882, 6.712, 7.538], [9.432, 4.296, 12.81], [9.468, 8.606, 11.381], [7.372, 9.564, 10.127], [1.796, 0.036, 7.842], [5.55, 1.588, 6.421], [4.544, 6.226, 8.296], [1.262, 9.632, 11.308], [3.195, 3.532, 8.388], [8.808, 7.003, 9.606], [3.948, 5.155, 13.459], [3.35, 9.383, 14.132], [3.85, 5.45, 15.034], [1.057, 1.199, 8.736], [6.973, 10.341, 8.747], [4.412, 6.795, 5.412], [4.245, 4.676, 7.914], [9.366, 8.758, 5.56], [4.045, 2.17, 8.497], [2.105, 6.438, 11.026], [7.913, 9.271, 6.14], [8.308, 4.665, 6.316], [7.144, 5.593, 5.513], [2.264, 9.379, 8.887], [5.829, 9.199, 18.67], [2.872, 6.86, 6.132], [5.365, 10.351, 8.389], [4.565, 6.412, 9.894], [7.734, 9.245, 7.789], [3.673, 8.619, 10.978], [6.051, 6.814, 5.927], [10.065, 2.935, 13.442], [7.751, 3.126, 6.29], [7.029, 7.828, 13.371], [9.739, 0.501, 12.436], [0.369, 8.949, 13.599], [8.514, 8.051, 14.047], [1.903, 3.441, 7.376], [7.901, 4.138, 12.309], [0.908, 4.65, 6.853], [0.032, 4.838, 11.719], [4.861, 10.031, 14.189], [0.64, 10.018, 6.871], [0.274, 8.526, 6.38], [4.538, 0.976, 7.539], [1.845, 1.869, 10.116], [1.712, 7.989, 5.742], [1.344, 0.951, 13.926], [3.304, 6.068, 18.621], [2.131, 5.811, 22.767], [3.908, 1.975, 20.402], [10.104, 2.315, 22.56], [7.782, 0.705, 17.17], [2.132, 9.311, 22.77], [10.166, 2.354, 20.327], [4.658, 5.891, 20.372], [9.138, 5.356, 14.04], [9.983, 5.736, 20.465], [0.322, 8.767, 18.66], [3.597, 9.31, 24.167], [6.262, 0.567, 23.065], [7.377, 2.318, 22.768], [4.849, 5.816, 22.583], [6.262, 7.565, 23.066], [0.001, 3.502, 18.676], [4.892, 0.564, 24.54], [0.81, 5.871, 18.879], [7.707, 4.067, 24.584], [9.991, 9.378, 20.413], [6.051, 4.281, 20.92], [8.826, 7.461, 20.514], [7.374, 9.316, 22.771], [10.385, 10.341, 16.023], [3.597, 2.309, 24.167], [8.854, 2.315, 24.148], [10.146, 7.565, 24.515], [7.706, 0.568, 24.583], [10.102, 5.814, 22.56], [3.596, 5.81, 24.165], [4.849, 9.315, 22.584], [0.815, 7.613, 20.924], [1.972, 7.587, 19.247], [2.449, 7.559, 24.584], [6.485, 2.785, 18.187], [2.449, 4.06, 24.583], [4.892, 7.561, 24.541], [1.017, 0.56, 23.048], [8.852, 4.15, 20.873], [4.624, 5.452, 16.871], [1.017, 4.06, 23.046], [1.115, 8.061, 15.651], [2.449, 0.56, 24.588], [7.385, 4.063, 19.513], [8.854, 5.814, 24.148], [7.304, 2.549, 16.365], [8.617, 5.597, 18.734], [10.147, 4.062, 24.516], [4.798, 0.952, 13.481], [10.144, 0.565, 24.516], [4.892, 4.064, 24.542], [3.543, 4.152, 20.292], [4.85, 2.317, 22.585], [5.985, 0.468, 20.97], [8.136, 2.085, 19.914], [4.526, 9.375, 20.486], [6.035, 7.614, 20.829], [2.132, 2.309, 22.77], [7.409, 7.652, 19.117], [1.016, 7.561, 23.046], [8.853, 9.314, 24.148], [6.798, 0.777, 19.113], [7.376, 5.815, 22.769], [10.02, 0.682, 18.82], [0.873, 4.108, 20.953], [7.707, 7.565, 24.582], [6.262, 4.066, 23.066], [10.102, 9.315, 22.56], [6.302, 4.492, 16.076], [0.47, 0.564, 21.037], [1.315, 4.522, 16.804], [8.128, 9.698, 19.654], [6.404, 6.563, 14.131], [3.46, 7.547, 20.726], [2.715, 10.192, 16.538], [1.676, 9.813, 15.052], [2.174, 2.314, 19.362], [0.946, 6.423, 13.47], [5.994, 5.892, 18.734], [5.272, 10.216, 15.786], [9.744, 6.434, 16.272], [4.736, 0.979, 18.87], [10.181, 7.237, 14.604], [5.193, 4.12, 13.182], [10.1, 4.849, 17.266], [3.656, 3.841, 17.558], [4.472, 7.63, 16.742], [3.26, 0.316, 21.085], [6.085, 2.128, 12.461], [7.049, 2.605, 14.374], [8.32, 8.411, 17.462], [8.942, 3.562, 16.48], [2.565, 4.54, 12.811], [2.192, 4.092, 18.738], [6.977, 4.698, 14.104], [9.4, 10.006, 17.511], [3.205, 9.14, 18.82], [4.39, 9.349, 17.255]]}, "structure_after_r2SCAN": {"cell_angstrom": [10.5, 10.5, 30.0], "elements": "O Si Si Si O O O Si O O O O O O O Si O O Si Si O O Si O O Si O O Si O Si O Si O Si O O O Si O O O O O Si Si O O O Si O O O O Si O O Si O O O O O Si O Si O Si Si Si O O O O Hf O O O Hf Hf O Hf O Hf Hf O O Hf O O O O Hf O O O O Hf Hf O O O Hf O O Hf O O O O Hf O Hf Hf O O Hf Hf Hf O O O O O O O O O Hf O O Hf Hf Hf Hf O O O O Hf O O O O O O O O Nb O O O O O O Nb O Nb O O O Sn O O O O Nb Sn Nb O Nb", "tags": "000101011001010100111011011100010111100000010000100101010111101011000101121212111112222212121112122222221121222112121211212212111121221211222111111111111111111111111111111", "positions_angstrom": [[7.743, 0.365, 5.746], [9.655, 6.299, 8.364], [7.18, 1.645, 6.621], [8.231, 8.189, 10.606], [1.966, 5.513, 5.948], [2.455, 3.394, 9.84], [10.245, 7.582, 7.579], [2.624, 9.736, 10.423], [3.062, 0.808, 10.472], [6.762, 8.245, 5.551], [7.498, 1.3, 8.199], [0.938, 2.101, 11.398], [8.402, 5.485, 7.714], [6.344, 9.446, 13.44], [0.429, 5.288, 8.286], [0.366, 1.678, 12.86], [3.124, 0.401, 6.972], [3.268, 7.054, 7.71], [10.502, 9.603, 12.161], [1.383, 5.447, 12.237], [7.284, 7.605, 11.794], [9.973, 4.476, 5.994], [3.607, 7.007, 11.114], [4.225, 6.584, 12.542], [5.882, 6.712, 7.538], [9.286, 4.081, 12.588], [9.563, 8.628, 11.357], [7.431, 9.605, 10.134], [1.796, 0.036, 7.842], [5.55, 1.588, 6.421], [4.544, 6.226, 8.296], [1.246, 9.782, 11.196], [3.195, 3.532, 8.388], [8.824, 7.007, 9.62], [4.008, 5.277, 13.491], [3.605, 9.858, 13.918], [4.094, 5.54, 15.058], [1.057, 1.199, 8.736], [6.973, 10.341, 8.747], [4.412, 6.795, 5.412], [4.245, 4.676, 7.914], [9.366, 8.758, 5.56], [4.045, 2.17, 8.497], [2.072, 6.402, 11.094], [7.913, 9.271, 6.14], [8.308, 4.665, 6.316], [7.144, 5.593, 5.513], [2.264, 9.379, 8.887], [6.091, 9.511, 18.627], [2.872, 6.86, 6.132], [5.365, 10.351, 8.389], [4.527, 6.404, 9.902], [7.734, 9.245, 7.789], [3.632, 8.62, 10.984], [6.051, 6.814, 5.927], [10.017, 2.923, 13.442], [7.751, 3.126, 6.29], [7.227, 8.091, 13.369], [9.778, 0.506, 12.504], [0.665, 9.053, 13.516], [8.735, 8.225, 13.993], [1.903, 3.441, 7.376], [7.935, 3.4, 11.782], [0.908, 4.65, 6.853], [0.014, 4.726, 11.681], [5.142, 10.353, 14.058], [0.64, 10.018, 6.871], [0.274, 8.526, 6.38], [4.538, 0.976, 7.539], [1.849, 1.875, 10.1], [1.712, 7.989, 5.742], [1.467, 1.141, 13.902], [3.527, 6.423, 18.66], [2.295, 6.094, 22.826], [4.102, 2.288, 20.51], [10.268, 2.599, 22.619], [8.006, 0.916, 17.198], [2.296, 9.595, 22.829], [10.347, 2.628, 20.394], [4.859, 6.221, 20.465], [8.705, 5.25, 13.559], [10.178, 6.032, 20.542], [0.574, 9.14, 18.743], [3.762, 9.593, 24.226], [6.426, 0.85, 23.124], [7.541, 2.601, 22.827], [5.013, 6.099, 22.642], [6.426, 7.848, 23.124], [0.223, 3.8, 18.716], [5.056, 0.847, 24.599], [1.013, 6.203, 18.961], [7.872, 4.35, 24.643], [10.178, 9.586, 20.544], [6.198, 4.548, 20.948], [8.994, 7.735, 20.53], [7.538, 9.6, 22.829], [10.688, 10.498, 16.007], [3.761, 2.593, 24.226], [9.018, 2.598, 24.207], [10.31, 7.849, 24.574], [7.87, 0.851, 24.642], [10.267, 6.098, 22.619], [3.76, 6.093, 24.224], [5.013, 9.599, 22.643], [0.984, 7.901, 20.977], [2.186, 7.905, 19.308], [2.613, 7.843, 24.642], [6.755, 3.043, 18.25], [2.614, 4.344, 24.642], [5.057, 7.845, 24.599], [1.182, 0.844, 23.107], [9.021, 4.464, 20.917], [4.744, 5.747, 17.039], [1.181, 4.343, 23.104], [1.394, 8.199, 15.617], [2.613, 0.843, 24.647], [7.571, 4.374, 19.584], [9.018, 6.097, 24.206], [7.603, 2.746, 16.538], [8.843, 5.864, 18.726], [10.312, 4.345, 24.575], [5.247, 1.247, 13.095], [10.309, 0.848, 24.575], [5.057, 4.347, 24.6], [3.671, 4.508, 20.395], [5.014, 2.6, 22.643], [6.226, 0.683, 21.023], [8.345, 2.372, 19.999], [4.737, 9.686, 20.537], [6.207, 7.919, 20.829], [2.296, 2.592, 22.828], [7.622, 7.93, 19.106], [1.181, 7.844, 23.104], [9.017, 9.598, 24.207], [7.039, 1.056, 19.201], [7.54, 6.099, 22.827], [10.248, 1.147, 18.68], [1.049, 4.387, 20.97], [7.871, 7.848, 24.641], [6.426, 4.349, 23.125], [10.266, 9.598, 22.619], [6.513, 4.824, 16.345], [0.602, 0.826, 21.04], [1.557, 4.947, 16.899], [8.424, 10.004, 19.628], [6.433, 6.998, 14.247], [3.624, 7.879, 20.781], [2.97, 10.391, 16.437], [1.878, 10.059, 15.012], [2.374, 2.606, 19.435], [0.824, 6.316, 13.494], [6.178, 6.166, 18.786], [5.472, 10.59, 15.646], [9.754, 6.45, 16.023], [4.981, 1.321, 18.986], [10.432, 7.478, 14.654], [5.439, 4.371, 13.165], [10.318, 5.1, 17.356], [3.878, 4.122, 17.698], [4.728, 7.936, 16.688], [3.455, 0.597, 21.102], [6.507, 2.588, 12.813], [7.254, 3.026, 14.539], [8.624, 8.652, 17.513], [9.217, 3.76, 16.533], [2.634, 4.58, 12.893], [2.366, 4.39, 18.885], [6.983, 5.173, 14.506], [9.716, 10.288, 17.592], [3.491, 9.395, 18.748], [4.678, 9.639, 17.229]]}, "run_times": ["melt and quench of 2 cells with the learned potential PET-MAD, 64 runs (171 atoms): 3,361 to 6,929 s each on 4 vCPUs (AMD EPYC, Intel Xeon).", "r²SCAN relaxation, 128 runs (171 atoms): 155 to 892 s each on 16 vCPUs (AMD EPYC, Intel Xeon).", "HSE06 single point, 4 runs (171 atoms): 633 to 824 s each on 16 vCPUs (AMD EPYC, Intel Xeon)."]}